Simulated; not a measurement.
{"formula": "YAgZnGa2", "space_group": "I-4m2", "property": "optical response and colour of a metal", "method": {"name": "r²SCAN", "program": "dft", "known_error": "In our tests on 21 metals, its reflectance near 633 nm missed the measured one by 4 percentage points in the median, but by 19 to 28 in copper, TiN and AuAl₂, and in an earlier test by 38 in VN."}, "notes": ["The spectrum is that of independent particles, without local fields or spin–orbit coupling. The free electrons' damping isn't calculated, but taken as 0.1 eV. The transitions between bands are smeared by 0.1 eV, and their lifetimes, which would smooth peaks and dips, are left out.", "A reflectance is a flat surface's at normal incidence, and the colour is that of its mirror reflection in daylight. They and ε are means over polarisations. The film is free-standing and has that mean ε, and the sunlight is AM1.5G. The sphere is far smaller than the wavelength, and a value for a range is a mean over photon energy.", "r²SCAN puts the filled d bands of Ag too high, so any transitions from them begin too low, in a true metal by some tenths of an eV.", "The lowest plasmon is taken as the first energy at which ε₁ rises through zero with an ε₂ under 2, or under 5 if that zero is sharp. The strongest peak of energy loss can lie far higher. Over 8 eV ε₁ often grazes zero, so the plasmon can be many eV wide, and another zero could have counted. Its energy hasn't been tested against measurement."], "structure": {"cell": {"a": 4.167, "c": 10.808}, "sites": [["Y", "2a", 0, 0, 0], ["Ag", "2c", 0, 0.5, 0.25], ["Zn", "2d", 0, 0.5, 0.75], ["Ga", "4e", 0, 0, 0.3888]], "relaxed_in": "r²SCAN", "starting_structure": "a calculated one from the Alexandria database"}, "values": {"unscreened_plasma_energy_of_free_electrons_eV": 5.9, "least_unscreened_plasma_energy_over_polarisations_eV": 5.39, "polarisation_of_plasmon_and_onset": "along c", "lowest_plasmon_eV": 13.34, "interband_onset_eV": null, "reflectance_percent": {"450 nm": 46, "550 nm": 49, "633 nm": 52, "650 nm": 53}, "permittivity_at_633_nm": {"ε1": -2.4, "ε2": 15}, "interband_ε2": {"0.5 eV": 19, "0.75 eV": 25, "1 eV": 30, "1.25 eV": 19, "1.5 eV": 15, "2 eV": 14, "3 eV": 12, "5 eV": 7.6}, "plasmonic_quality_−ε1/ε2_at_633_nm": 0.16, "colour_CIELAB": {"L*": 75, "a*": 1, "b*": 3, "C*": 3}, "sunlight_absorbed_by_an_opaque_piece_percent": 40, "daylight_through_a_10_nm_film_percent": 31, "width_of_hyperbolic_range_eV": 0.0, "absorption_of_a_small_sphere_in_water_um2_per_um3": {"400 to 700 nm": 18, "700 to 1350 nm": 6.5}, "mean_interband_ε2_from_800_to_2500_nm": 22}, "ground_state": {"method": "r²SCAN", "program": "dft", "energy_above_hull_meV_per_atom": 30, "magnetic_order": "none"}, "notes_on_the_results": {"notes": ["The free electrons' plasma energy is 5.90 eV (5.4 across c and 6.8 along c). The plasmon is given for light polarised along c, where the crystal conducts best. With the transitions between bands, the lowest plasmon lies at 13.34 eV, where that polarisation's ε₁ rises through zero and ε₂, with the free electrons' part, is 0.57.", "Up to 8 eV, the mean ε₂ of the transitions between bands has a local peak of 30 at 1.0 eV. For light polarised along c, the ε₂ of the transitions between bands is already over 1 at 0.3 eV, the lowest energy that is looked at, so no onset is given. A clear window, in which it stays under 1 just above the plasmon, is looked for only where the plasmon lies under 5 eV.", "At 633 nm, depending on the polarisation, it reflects 50% across c and 56% along c, a contrast of 5 points by the unrounded values.", "The absorption of a small sphere of it in water has no strong, clear peak between 0.5 and 5 eV, but rises to 67 μm² per μm³ by 5 eV. The sphere's plasmon needs ε₁ near −3.5 and a small ε₂.", "From 2.11 eV to 3.83 eV, ε₁ is negative for one polarisation and positive for another. But to count as hyperbolic it has to be larger in size than ε₂ in both, and no such range is 0.05 eV wide. Within that stretch it comes nearest at 3.16 eV, where ε is 2.2 + 13i across c and −1.9 + 12i along c."]}, "run_times": {"this_property": ["r²SCAN single point with independent-particle optics (5 atoms, 800 k-points, 400-point k-mesh for the optics, 68 bands, k·p interpolation between the k-points): 52 s on 4 vCPUs (AMD EPYC)."]}}